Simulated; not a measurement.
{"formula": "EuPd2Sb2", "space_group": "P4/nmm", "property": "orbital make-up of the electronic states", "method": {"name": "r²SCAN, with Löwdin's projections of the states", "program": "our DFT code", "known_error": "In our tests on 61 crystals, our DFT code and VASP agreed within 0.05 eV on a centre and 1 point on a share nine times in ten, but another choice of orbitals often changes a share by 10 to 60% of itself, and typically moves a centre by 0.1 eV, or by 0.3 for an early metal's d and 0.7 for a metal's p."}, "notes": ["Our DFT code projects the states on free atoms' orbitals, made orthogonal by Löwdin's method, and our own script averages over energy, so counts and shares are approximate.", "A shell's centre is the mean energy of the middle 80% of its filled states, over all its element's atoms, and its marks are the means around their 10% and 90% points. Its count includes its share of the bonds, so a formally empty shell has one too.", "Energies are from the Fermi level, and states are counted down to −12 eV, or −17 for Eu 5d, Sb 5s and Sb 5p. A shell may have gaps between its marks, so its centre is a mean and needn't be a level. Weight in a distant band can pull a mark far out, and the centre too.", "Densities of states are of both spins, and are converged to about 5%, except beside narrow peaks and in dips. Those at the Fermi level are averaged over about 0.1 eV, so beside a steep edge they take in its tail.", "The rest of the states lies in shells that aren't named, such as most elements' outer s, or in no orbital, as between the atoms. Most metals' empty p shells aren't projected on, so their neighbours' counts and shares take in part of that weight.", "The d shell of Eu is wide enough to take in part of the neighbours' states, so its weight in the filled states and at the Fermi level can be too high.", "These states are calculated without spin–orbit coupling, which would split Eu 4f and Sb 5p.", "The remaining notes are on the crystal's structure and ground state.", "r²SCAN can make the volume of a compound of divalent Eu 5% too small.", "r²SCAN puts europium's filled 4f states too high, which often closes a gap.", "r²SCAN can choose the wrong magnetic order in a metal."], "caution": "The crystal's structure or ground state is in some doubt; see the notes after the results.", "values": {"filled_shells": {"Eu 5d": {"electrons_per_atom": 1.6, "centre_eV": null, "lower_mark_eV": null, "upper_mark_eV": -0.4}, "Eu 4f": {"electrons_per_atom": 6.9, "centre_eV": -0.36, "lower_mark_eV": -0.5, "upper_mark_eV": -0.2}, "Pd 4d": {"electrons_per_atom": 9.3, "centre_eV": -3.36, "lower_mark_eV": -4.9, "upper_mark_eV": -1.7}, "Sb 5s": {"electrons_per_atom": 1.6, "centre_eV": -9.73, "lower_mark_eV": -11.3, "upper_mark_eV": -3.6}, "Sb 5p": {"electrons_per_atom": 3.4, "centre_eV": -3.46, "lower_mark_eV": -5.6, "upper_mark_eV": -0.7}}, "states_at_the_fermi_level_per_eV_per_atom": 0.54, "mean_states_per_eV_per_atom_in_ranges_from_the_fermi_level": {"−1.5 to 0 eV": 1.47, "−0.3 to 0 eV": 1.33, "0 to 0.3 eV": 0.4, "0 to 1.5 eV": 0.35}, "shares_at_the_fermi_level_percent": {"Sb 5p": 30, "Eu 4f": 28, "Pd 4d": 19, "Eu 5d": 14, "Sb 5s": 4, "the rest": 5}, "states_at_the_fermi_level_per_eV_per_atom_of_its_element": {"Eu 5d": 0.37, "Eu 4f": 0.76, "Pd 4d": 0.26, "Sb 5s": 0.058, "Sb 5p": 0.41}}, "structure": {"origin_choice": 2, "cell": {"a": 4.627, "c": 10.717}, "sites": [["Eu", "2c", 0.25, 0.25, 0.2408], ["Pd", "2a", 0.75, 0.25, 0], ["Pd", "2c", 0.25, 0.25, 0.6288], ["Sb", "2b", 0.75, 0.25, 0.5], ["Sb", "2c", 0.25, 0.25, 0.872]], "relaxed_in": "r²SCAN", "starting_structure": "a calculated one from the Materials Project"}, "ground_state": {"method": "r²SCAN", "program": "our DFT code", "energy_above_hull_meV_per_atom": 0, "magnetic_order": "antiferromagnetic"}, "notes_on_the_results": {"notes": ["Part of Eu 5d lies far down, among the s bands, which pull its lower mark down to −9.6 eV, and can pull its centre too, which comes out at −3.09 eV, so neither is given as a value.", "Within 1.5 eV of the Fermi level the density of states, per eV and atom and averaged over about 0.1 eV, is highest (5.87) at −0.35 eV. It stays above half of that from −0.47 to −0.23 eV. Within 1.5 eV of the Fermi level it is lowest (0.19) at the upper end of that range.", "The remaining notes are on the crystal's structure and ground state.", "Learned potentials relaxed some other structures of this formula and put them higher, and DFT didn't calculate them, so one may still be lower.", "Spin–orbit coupling takes the ground state's density of states at the Fermi level from 0.54 to 0.77 per eV per atom. So large a change may come from a sharp peak, and is then unreliable."]}, "run_times": {"this_property": ["Our DFT code, r²SCAN single point with density of states (20 atoms, 144 k-points, 600-point k-mesh for the density of states, spin-polarised): 2.0 min on 16 vCPUs (AMD EPYC)."]}}